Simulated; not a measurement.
{"formula": "Ba6Ag5", "space_group": "Immm", "property": "relaxed structure and formation energy", "method": {"name": "r²SCAN", "program": "dft", "known_error": "On alloys and other crystals with few anions or none in our tests, it missed measured formation enthalpies by 0.05 eV per atom and volumes by 1.5% on average. Its competing phases and elements may have used any of our builds. Put on one zero, their energies agreed within 0.13 meV per atom in nine of ten, but about one magnetic run in fifty ended in another state."}, "notes": ["A learned potential took the relaxation's first steps, and DFT finished it. No distortion of lower symmetry was looked for, except any that an order of spins or orbitals brings, so the crystal may be unstable against one.", "The hull is built from a list of measured and predicted phases of these elements, in the same method. Most of those were relaxed by a learned potential and then loosely by DFT, which in a few left the potential's cell as it was.", "In our tests the cohesive energies of 22 transition metals missed by 0.4 eV per atom on average, and a compound carries its elements' errors in proportion.", "The states at the Fermi level are averaged over about 0.1 eV.", "A label such as Ba1 counts that element's sites, in the structure's order.", "The formation energy is relative to bcc Ba and fcc Ag.", "Our list of phases has no other structure of this formula, so none was compared."], "structure": {"cell": {"a": 5.767, "b": 8.167, "c": 17.284}, "sites": [["Ba", "4g", 0, 0.2446, 0], ["Ba", "8l", 0, 0.2525, 0.3312], ["Ag", "2b", 0, 0.5, 0.5], ["Ag", "4i", 0, 0, 0.1667], ["Ag", "4j", 0.5, 0, 0.3343]], "relaxed_in": "r²SCAN", "before_relaxation": {"source": "a calculated one from the Alexandria database", "space_group": "Immm", "cell": {"a": 5.806, "b": 8.304, "c": 17.477}, "sites": [["Ba", "4g", 0, 0.2448, 0], ["Ba", "8l", 0, 0.2529, 0.3311], ["Ag", "2b", 0, 0.5, 0.5], ["Ag", "4i", 0, 0, 0.1665], ["Ag", "4j", 0.5, 0, 0.3353]]}}, "values": {"formation_energy_eV_per_atom": -0.204, "energy_above_hull_meV_per_atom": 38, "cohesive_energy_eV_per_atom": 2.62, "band_gap_eV": 0.0, "states_at_fermi_level_per_eV_per_atom": 0.94, "unenhanced_sommerfeld_coefficient_mJ_per_K2_per_mol_of_atoms": 2.21, "density_g_per_cm3": 5.56, "volume_Å3_per_atom": 37.0, "magnetic_order": "none", "dimensions_of_bonding": 3, "is_polar": false, "nearest_neighbours_Å": {"Ba–Ag": 3.5}, "neighbours": {"Ba1": "6 Ag (4 at 3.51 and 2 at 3.54 Å) and 6 Ba (1 at 3.99, 4 at 4.10 and 1 at 4.17 Å)", "Ba2": "7 Ag at 3.50 to 3.55 Å and 6 Ba at 4.02 to 4.12 Å", "Ag1": "8 Ba (4 at 3.51 and 4 at 3.55 Å)", "Ag2": "8 Ba (4 at 3.51 and 4 at 3.52 Å) [cube]", "Ag3": "8 Ba (2 at 3.50, 2 at 3.54 and 4 at 3.55 Å) [cube]"}, "lowest_mixture_of_other_formulas": [{"formula": "BaAg", "space_group": "Pnma", "share_of_atoms": 0.909, "formation_energy_eV_per_atom": -0.267, "structure_is_from": "the Materials Project"}, {"formula": "Ba", "share_of_atoms": 0.091}], "energy_above_that_mixture_meV_per_atom": 38}, "notes_on_the_results": {"notes": ["The relaxed crystal is itself among the listed phases, one from Alexandria.", "No lower state came from starting with parallel or opposed spins."]}, "run_times": {"relaxation_and_ground_state": ["The learned potential PET-MAD, first guess at the structure, which DFT may not use (11 atoms): 13 s on 4 vCPUs (AMD EPYC).", "r²SCAN single point, 10 runs: from 13 s (11 atoms, 24 k-points, spin-polarised) to 2.5 min (22 atoms, 36 k-points, spin-polarised, light settings) on 4 vCPUs, summing to 8.2 min.", "r²SCAN relaxation, 2 runs (11 atoms, 4 steps): 30 s (120 k-points) and 39 s (240 k-points) on 4 vCPUs (Intel Xeon 6975P-C).", "r²SCAN single point with band energies (11 atoms, 135 k-points, bands at 116 k-points): 14 s on 16 vCPUs (AMD EPYC).", "Together these used 42 vCPU-minutes."]}}